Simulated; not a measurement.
{"material": "amorphous SiO₂/largely crystalline HfO₂ with an oxide layer of Sc, at 3.6×10¹⁴ cations/cm²", "family": "thinner and thicker dipole layers between amorphous silica and largely crystalline hafnia", "design": {"dopant": "Sc", "codopant": null, "share": 50, "cations": 4}, "added_cations_1e14_per_cm2": {"Sc": 3.63}, "method": "Learned potentials made this structure. NEP89 quenched the two films, and PET-MAD relaxed them, and then, with every mass set to 25 u, melted the middle of the stack at 5000 K, held it at 3200 K for 4.5 ps, cooled it to 1400 K in 9 ps and then to 100 K, and relaxed it. r²SCAN at 500 eV (PAW, Γ point, dipole correction) then relaxed it for up to 12 steps, towards 0.12 eV/Å. Atoms tagged 0 stayed where the potentials put them, and those tagged 2 moved as one body. The undoped stacks' and crystalline oxides' values were calculated beforehand in the DFT code, with the same PAW files. A threshold shift is the vacuum step of a blank, which is the same stack with a layer of HfO₂, less this stack's. The blank's layer has as many cations as this one. What HSE06 adds to the blank is taken from a blank with eight. No cell was tested for whether bonds still join the silica to the hafnia.", "check_against_measurements": "At this dose the method failed its check. With La, Al and Y, mean shifts from the blank were 0.165 V off, where predicting no shift gives 0.166, though the three came out in the measured order. From the stack with no layer, which wasn't the check's zero, they were 0.05 V off. The measured values were interpolated or scaled from other doses, and the other elements and quantities are unchecked at this one. Measured with Sc alone, in other stacks: −0.05 V for a whole film of its oxide, with fixed charge taken out (Adachi et al., ECS Transactions 11(4), 157, 2007).", "limits": "There is no silicon channel, gate metal or fixed charge, and the layer was put at the interface by hand. The potentials have no explicit long-range electrostatics. PET-MAD's energies favour large dipoles more than r²SCAN's do, so it probably exaggerates differences between layers. The slab's free faces can set its gap. The melt's height is fixed by an assumed volume for each oxide, which the added thickness mostly repeats.", "note": "This is one small glass. Its step scatters from glass to glass by 0.6 to 1.2 V, depending on the layer, so only the mean of many is a prediction. A state's shares are as the DFT code divides it among the atoms, and another division would give other shares.", "zero_of_the_shifts": "The blank only adds HfO₂ to HfO₂, which should shift nothing, yet its vacuum step lies 0.21 ± 0.05 V from that of the stack with no layer, for an unknown cause. So the zero of these shifts is unsure by about that much, and those from the blank were mostly more negative than the measured ones. This layer's mean shift is negative from the blank and positive from the stack with no layer, so the calculation doesn't show which way it moves a threshold.", "threshold_shift_of_all_cells_V": {"mean": -0.007, "standard_error": 0.067, "cells": 128, "mean_from_the_stack_with_no_layer": 0.206}, "r2SCAN": {"vacuum_step_hafnia_less_silica_eV": -2.043, "slab_gap_eV": 4.178, "highest_filled_state_shares": {"O": 0.95, "Si": 0.03, "Hf": 0.0, "Sc": 0.02}, "lowest_empty_state_shares": {"O": 0.4, "Si": 0.0, "Hf": 0.6, "Sc": 0.0}, "threshold_shift_V": 0.7, "largest_force_left_eV_per_angstrom": 0.112, "dopants": {"Sc": {"effective_coordination_number": 4.56, "oxygen_bond_angstrom": 2.035, "share_of_its_oxygens_on_Si": 0.44, "share_of_its_oxygens_on_Hf": 0.72}}, "Si_O_Si_bridges": 43, "oxygens_on_one_Si": 10, "O_O_bonds": 0}, "structure_from_the_learned_potentials": {"cell_angstrom": [10.5, 10.5, 27.0], "elements": "O O O O O Si Si O Si Si Si O Si Si O O O Si O Si Si O O Si Si Si O O O O O Si O O O O O O O O Si O O O Si O O O O O O O O Si O O O Si Si O Si Si Si O Si O Si O O O O O Hf O O O Hf O Hf O O O O O O O Hf O O O Hf Hf O O O O Hf O O O O O O Hf Hf O Hf O Hf O O Hf O O Hf Hf O O Hf O Hf O Hf O Hf O Hf O O Hf O Hf O O Hf O O O O O O O Hf Hf O Sc O O O O Sc Sc Sc O", "tags": "1010110000001111001011010011000100110011101000010101110010110100101101102112222212121122122122212121111111122221112221122112111222121212212112111111111111", "positions_angstrom": [[9.667, 7.396, 10.136], [6.463, 9.793, 5.059], [8.514, 6.444, 12.285], [7.145, 3.904, 5.44], [5.069, 3.82, 10.309], [9.266, 0.849, 8.78], [5.062, 9.721, 5.897], [4.737, 3.018, 5.983], [2.286, 0.317, 5.977], [1.471, 7.931, 7.246], [6.609, 5.971, 8.332], [3.157, 4.156, 7.713], [1.909, 5.639, 11.734], [9.479, 6.061, 11.054], [1.223, 8.256, 8.835], [2.098, 7.135, 12.375], [5.326, 6.929, 7.958], [5.747, 4.28, 6.175], [0.709, 9.077, 11.405], [3.699, 2.698, 7.173], [0.125, 8.687, 9.96], [2.674, 2.884, 9.933], [3.79, 0.089, 5.341], [5.574, 6.101, 13.679], [8.681, 3.822, 6.008], [6.807, 9.943, 8.327], [9.8, 10.033, 9.536], [0.12, 8.372, 13.981], [4.597, 8.189, 5.788], [6.177, 4.528, 7.726], [0.676, 4.201, 8.352], [4.292, 2.473, 9.918], [8.748, 3.639, 7.628], [8.982, 10.395, 5.12], [0.296, 5.441, 11.771], [6.719, 5.795, 9.932], [1.889, 9.407, 6.689], [8.011, 6.479, 7.612], [9.64, 2.25, 9.642], [7.659, 0.84, 8.596], [2.191, 4.218, 9.065], [4.516, 2.015, 8.392], [5.733, 5.26, 12.345], [9.978, 0.842, 7.336], [9.97, 1.032, 5.721], [5.452, 10.163, 7.437], [8.366, 7.775, 5.297], [4.904, 1.248, 10.758], [2.732, 6.909, 6.994], [6.468, 0.783, 16.846], [0.962, 0.732, 5.113], [7.328, 8.901, 13.97], [2.391, 9.618, 13.3], [1.323, 8.516, 12.813], [9.45, 2.54, 5.361], [2.49, 1.681, 6.85], [5.126, 7.57, 13.234], [7.912, 9.303, 5.638], [6.118, 0.179, 11.037], [6.345, 9.563, 9.816], [9.066, 6.73, 6.352], [6.296, 4.608, 11.004], [4.341, 6.862, 6.648], [4.889, 5.607, 5.743], [5.783, 9.003, 13.515], [9.337, 5.275, 5.67], [9.707, 3.779, 8.911], [5.45, 9.861, 12.226], [0.046, 7.358, 6.682], [2.297, 5.469, 10.108], [9.19, 4.866, 9.956], [7.828, 9.237, 7.272], [9.57, 9.218, 20.401], [1.472, 7.334, 16.208], [1.391, 4.215, 15.764], [0.183, 0.468, 20.121], [6.902, 7.468, 21.492], [5.75, 2.218, 21.931], [4.311, 2.216, 20.411], [2.942, 9.21, 21.873], [9.449, 9.168, 18.15], [0.498, 5.718, 21.937], [2.613, 4.534, 12.627], [5.751, 5.721, 21.931], [6.455, 3.698, 16.688], [4.336, 2.167, 14.481], [6.902, 3.969, 21.497], [2.941, 5.713, 21.885], [4.047, 9.252, 18.309], [0.184, 3.966, 20.124], [9.567, 2.218, 20.403], [2.844, 7.422, 17.784], [2.905, 0.466, 19.926], [5.431, 3.966, 20.115], [2.942, 2.208, 21.89], [7.521, 0.799, 11.5], [9.569, 5.718, 20.4], [3.889, 3.938, 16.407], [0.498, 2.215, 21.941], [8.862, 2.22, 18.243], [9.558, 0.463, 16.161], [1.73, 2.086, 14.298], [3.864, 0.508, 16.449], [5.291, 5.519, 16.499], [0.275, 5.672, 16.569], [6.927, 5.928, 17.699], [3.052, 0.537, 14.484], [5.432, 7.464, 20.105], [4.313, 5.714, 20.41], [2.908, 7.454, 19.925], [8.189, 2.222, 21.869], [0.282, 9.068, 16.249], [4.918, 9.734, 14.695], [4.11, 5.699, 18.261], [1.65, 7.463, 21.51], [1.649, 3.963, 21.517], [8.158, 3.968, 19.912], [9.433, 4.024, 16.225], [8.2, 7.43, 17.816], [8.158, 0.472, 19.912], [6.899, 0.469, 21.494], [1.578, 5.624, 18.073], [2.455, 0.49, 17.861], [8.189, 9.219, 21.861], [2.565, 3.808, 17.853], [3.956, 2.212, 18.321], [8.233, 0.375, 17.666], [2.906, 3.956, 19.933], [0.499, 9.216, 21.938], [4.315, 9.214, 20.403], [9.476, 2.361, 13.772], [1.651, 0.464, 21.512], [4.491, 7.514, 16.5], [0.186, 7.469, 20.116], [8.105, 4.056, 17.719], [5.751, 9.218, 21.924], [8.19, 5.722, 21.864], [1.535, 9.15, 17.936], [8.16, 7.466, 19.909], [6.995, 8.957, 17.517], [9.435, 5.704, 18.25], [5.429, 0.468, 20.109], [0.023, 2.303, 15.368], [5.26, 9.454, 16.678], [1.375, 2.175, 17.611], [5.081, 2.232, 16.393], [7.472, 3.624, 11.456], [1.566, 0.017, 15.821], [4.444, 5.396, 14.599], [9.328, 7.3, 16.086], [8.692, 2.261, 11.93], [8.531, 7.392, 13.998], [3.025, 3.791, 14.367], [6.801, 6.206, 14.781]]}, "structure_after_r2SCAN": {"cell_angstrom": [10.5, 10.5, 27.0], "elements": "O O O O O Si Si O Si Si Si O Si Si O O O Si O Si Si O O Si Si Si O O O O O Si O O O O O O O O Si O O O Si O O O O O O O O Si O O O Si Si O Si Si Si O Si O Si O O O O O Hf O O O Hf O Hf O O O O O O O Hf O O O Hf Hf O O O O Hf O O O O O O Hf Hf O Hf O Hf O O Hf O O Hf Hf O O Hf O Hf O Hf O Hf O Hf O O Hf O Hf O O Hf O O O O O O O Hf Hf O Sc O O O O Sc Sc Sc O", "tags": "1010110000001111001011010011000100110011101000010101110010110100101101102112222212121122122122212121111111122221112221122112111222121212212112111111111111", "positions_angstrom": [[9.645, 7.341, 10.11], [6.463, 9.793, 5.059], [8.51, 6.316, 12.241], [7.145, 3.904, 5.44], [5.039, 3.779, 10.296], [9.261, 0.817, 8.767], [5.062, 9.721, 5.897], [4.737, 3.018, 5.983], [2.286, 0.317, 5.977], [1.471, 7.931, 7.246], [6.609, 5.971, 8.332], [3.157, 4.156, 7.713], [1.911, 5.547, 11.69], [9.487, 5.993, 11.008], [1.214, 8.245, 8.834], [2.095, 7.032, 12.333], [5.326, 6.929, 7.958], [5.747, 4.28, 6.175], [0.648, 9.0, 11.388], [3.699, 2.698, 7.173], [0.085, 8.64, 9.93], [2.644, 2.843, 9.91], [3.79, 0.089, 5.341], [5.61, 5.917, 13.61], [8.681, 3.822, 6.008], [6.807, 9.943, 8.327], [9.757, 9.989, 9.526], [0.158, 8.274, 13.937], [4.597, 8.189, 5.788], [6.177, 4.528, 7.726], [0.676, 4.201, 8.352], [4.26, 2.435, 9.915], [8.748, 3.639, 7.628], [8.982, 10.395, 5.12], [0.298, 5.355, 11.726], [6.714, 5.747, 9.931], [1.889, 9.407, 6.689], [8.011, 6.479, 7.612], [9.67, 2.206, 9.625], [7.651, 0.841, 8.607], [2.189, 4.19, 9.046], [4.516, 2.015, 8.392], [5.885, 4.99, 12.368], [9.978, 0.842, 7.336], [9.97, 1.032, 5.721], [5.452, 10.163, 7.437], [8.366, 7.775, 5.297], [4.854, 1.195, 10.754], [2.732, 6.909, 6.994], [6.454, 0.476, 16.761], [0.962, 0.732, 5.113], [7.308, 8.749, 13.811], [2.434, 9.478, 13.152], [1.323, 8.407, 12.738], [9.45, 2.54, 5.361], [2.49, 1.681, 6.85], [5.163, 7.346, 13.044], [7.912, 9.303, 5.638], [6.046, 0.102, 11.02], [6.328, 9.518, 9.794], [9.066, 6.73, 6.352], [6.346, 4.484, 10.93], [4.341, 6.862, 6.648], [4.889, 5.607, 5.743], [5.758, 8.8, 13.372], [9.337, 5.275, 5.67], [9.715, 3.739, 8.896], [5.346, 9.736, 12.16], [0.046, 7.358, 6.682], [2.316, 5.44, 10.08], [9.181, 4.836, 9.907], [7.828, 9.237, 7.272], [9.54, 8.904, 20.254], [1.491, 7.049, 16.049], [1.475, 3.953, 15.668], [0.152, 0.155, 19.974], [6.871, 7.154, 21.345], [5.72, 1.904, 21.784], [4.28, 1.903, 20.264], [2.912, 8.896, 21.726], [9.441, 8.859, 18.039], [0.468, 5.405, 21.79], [2.614, 4.423, 12.557], [5.72, 5.408, 21.784], [6.51, 3.414, 16.516], [4.416, 1.923, 14.332], [6.872, 3.655, 21.35], [2.91, 5.399, 21.738], [4.041, 8.977, 18.173], [0.153, 3.653, 19.977], [9.537, 1.905, 20.256], [2.827, 7.142, 17.631], [2.875, 0.153, 19.779], [5.4, 3.653, 19.968], [2.911, 1.895, 21.743], [7.451, 0.676, 11.528], [9.538, 5.405, 20.253], [3.945, 3.644, 16.265], [0.468, 1.902, 21.794], [8.865, 1.9, 18.107], [9.535, 0.14, 16.027], [1.813, 1.895, 14.15], [3.864, 0.246, 16.307], [5.319, 5.24, 16.407], [0.305, 5.39, 16.418], [6.948, 5.615, 17.598], [3.101, 0.341, 14.354], [5.402, 7.151, 19.958], [4.283, 5.401, 20.263], [2.878, 7.141, 19.778], [8.159, 1.908, 21.722], [0.299, 8.829, 16.063], [4.889, 9.432, 14.598], [4.098, 5.378, 18.122], [1.62, 7.15, 21.363], [1.618, 3.65, 21.37], [8.128, 3.654, 19.765], [9.508, 3.689, 16.104], [8.219, 7.122, 17.664], [8.128, 0.159, 19.765], [6.869, 0.155, 21.347], [1.576, 5.352, 17.94], [2.459, 0.236, 17.715], [8.159, 8.905, 21.714], [2.587, 3.544, 17.69], [3.942, 1.918, 18.177], [8.231, 0.053, 17.532], [2.875, 3.642, 19.786], [0.469, 8.902, 21.791], [4.285, 8.901, 20.256], [9.556, 2.075, 13.679], [1.62, 0.151, 21.365], [4.49, 7.225, 16.405], [0.156, 7.155, 19.969], [8.15, 3.742, 17.563], [5.72, 8.904, 21.777], [8.16, 5.408, 21.717], [1.555, 8.886, 17.737], [8.13, 7.152, 19.762], [7.02, 8.627, 17.283], [9.451, 5.4, 18.092], [5.398, 0.155, 19.962], [0.117, 1.974, 15.262], [5.254, 9.166, 16.557], [1.375, 1.913, 17.459], [5.135, 1.952, 16.243], [7.527, 3.456, 11.251], [1.52, -0.133, 15.664], [4.479, 5.194, 14.509], [9.353, 7.029, 15.936], [8.685, 2.091, 11.866], [8.504, 7.241, 13.939], [3.086, 3.576, 14.24], [6.804, 6.082, 14.738]]}, "run_times": ["melt and quench of 2 cells with the learned potential PET-MAD, 64 runs (154 atoms): 1,883 to 4,346 s each on 4 vCPUs (AMD EPYC, Intel Xeon).", "r²SCAN relaxation, 128 runs (154 atoms): 101 to 874 s each on 16 vCPUs (AMD EPYC, Intel Xeon).", "HSE06 single point, 4 runs (154 atoms): 328 to 434 s each on 16 vCPUs (AMD EPYC)."]}